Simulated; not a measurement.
{"material": "amorphous SiO₂/largely crystalline HfO₂ with an oxide layer of Po, at 10.9×10¹⁴ cations/cm²", "family": "thinner and thicker dipole layers between amorphous silica and largely crystalline hafnia", "design": {"dopant": "Po", "codopant": null, "share": 50, "cations": 12}, "added_cations_1e14_per_cm2": {"Po": 10.88}, "method": "Learned potentials made this structure. NEP89 quenched the two films, and PET-MAD relaxed them, and then, with every mass set to 25 u, melted the middle of the stack at 5000 K, held it at 3200 K for 4.5 ps, cooled it to 1400 K in 9 ps and then to 100 K, and relaxed it. r²SCAN at 500 eV (PAW, Γ point, dipole correction) then relaxed it for up to 12 steps, towards 0.12 eV/Å. Atoms tagged 0 stayed where the potentials put them, and those tagged 2 moved as one body. The undoped stacks' and crystalline oxides' values were calculated beforehand in the DFT code, with the same PAW files. A threshold shift is the vacuum step of a blank, which is the same stack with a layer of HfO₂, less this stack's. The blank's layer has as many cations as this one. What HSE06 adds to the blank is taken from a blank with eight. No cell was tested for whether bonds still join the silica to the hafnia.", "check_against_measurements": "At this dose the method failed its check. With La, Al and Y, mean shifts from the blank were 0.37 V off, where predicting no shift gives 0.29, though the three came out in the measured order. From the stack with no layer, which wasn't the check's zero, they were 0.20 V off. The measured values were interpolated or scaled from other doses, and the other elements and quantities are unchecked at this one. No measured shift was compared for Po.", "limits": "There is no silicon channel, gate metal or fixed charge, and the layer was put at the interface by hand. The potentials have no explicit long-range electrostatics. PET-MAD's energies favour large dipoles more than r²SCAN's do, so it probably exaggerates differences between layers. The slab's free faces can set its gap. The melt's height is fixed by an assumed volume for each oxide, which the added thickness mostly repeats.", "note": "This is one small glass. Its step scatters from glass to glass by 0.6 to 1.2 V, depending on the layer, so only the mean of many is a prediction. A state's shares are as the DFT code divides it among the atoms, and another division would give other shares.", "zero_of_the_shifts": "The blank only adds HfO₂ to HfO₂, which should shift nothing, yet its vacuum step lies 0.41 ± 0.05 V from that of the stack with no layer, for an unknown cause. So the zero of these shifts is unsure by about that much, and those from the blank were mostly more negative than the measured ones.", "threshold_shift_of_all_cells_V": {"mean": -0.994, "standard_error": 0.062, "cells": 125, "mean_from_the_stack_with_no_layer": -0.578}, "r2SCAN": {"vacuum_step_hafnia_less_silica_eV": -1.481, "slab_gap_eV": 2.281, "highest_filled_state_shares": {"O": 0.39, "Si": 0.0, "Hf": 0.02, "Po": 0.59}, "lowest_empty_state_shares": {"O": 0.48, "Si": 0.0, "Hf": 0.05, "Po": 0.46}, "threshold_shift_V": 0.335, "largest_force_left_eV_per_angstrom": 1.134, "dopants": {"Po": {"effective_coordination_number": 3.71, "oxygen_bond_angstrom": 2.106, "share_of_its_oxygens_on_Si": 0.33, "share_of_its_oxygens_on_Hf": 0.42}}, "Si_O_Si_bridges": 41, "oxygens_on_one_Si": 14, "O_O_bonds": 1}, "structure_from_the_learned_potentials": {"cell_angstrom": [10.5, 10.5, 31.0], "elements": "O Si Si O O Si Si O O Si O O Si O O O O O Si O O O O O O O O O Si O O Si O O O Si Si O O O Si O O O Si O O Si O O Si Si Si O Si O O O O Si O O Si Si Si O Si Si O O O O O O Hf O Hf Hf O O O O Hf Hf O Hf O O O O O O Hf Hf O O Hf Hf O O Hf O O Hf Hf O O O O Hf Hf O O Hf O O Hf O O O O O Hf O O Hf O Hf O Hf O O O O Hf O O O Hf O O O O Hf O O Po Po O O O O O O Po Po O O Po Po O O O Po O O O Po Po Po O Po Po O O O O O O O", "tags": "011101000001011010001111010101010000000011110111101000111001010111011001112211222121221112221211221122122221111211211122121212111222221211221121111111111111111111111111111111111111", "positions_angstrom": [[0.079, 10.281, 7.632], [5.96, 5.488, 13.278], [5.469, 5.956, 10.167], [0.963, 3.501, 9.782], [1.404, 2.57, 7.429], [6.785, 3.53, 9.031], [5.028, 10.358, 6.997], [2.867, 2.865, 5.318], [10.083, 4.404, 7.652], [9.795, 4.608, 6.041], [2.537, 8.238, 8.401], [7.999, 3.038, 9.949], [1.362, 2.436, 5.807], [3.522, 8.245, 15.425], [5.559, 0.679, 10.928], [9.0, 10.304, 5.473], [5.459, 7.562, 9.737], [5.268, 10.115, 8.576], [1.043, 3.939, 8.228], [8.203, 4.44, 5.69], [8.635, 9.476, 9.62], [6.096, 8.572, 10.613], [1.489, 1.53, 11.549], [9.414, 9.721, 12.201], [4.459, 1.349, 6.693], [9.927, 3.016, 11.721], [0.972, 0.906, 5.417], [3.64, 9.562, 10.979], [0.024, 10.211, 5.995], [1.107, 6.386, 10.054], [4.045, 9.175, 6.464], [5.163, 2.265, 10.966], [6.815, 3.069, 7.473], [0.403, 8.743, 5.474], [2.076, 5.134, 7.834], [9.358, 0.05, 8.685], [3.682, 5.298, 8.056], [0.218, 3.483, 5.28], [10.279, 6.094, 5.591], [7.656, 1.917, 5.354], [3.49, 9.76, 12.601], [0.809, 8.27, 15.62], [5.472, 5.689, 11.745], [3.704, 2.775, 11.382], [0.621, 7.326, 6.214], [4.03, 5.452, 9.614], [2.299, 3.177, 13.615], [5.081, 9.817, 10.175], [8.97, 7.344, 11.09], [2.228, 7.192, 6.003], [4.953, 8.183, 14.62], [4.264, 2.882, 6.164], [7.805, 0.562, 6.218], [8.265, 0.832, 7.764], [0.35, 2.225, 10.634], [5.399, 2.832, 9.502], [6.607, 5.158, 9.306], [6.435, 10.212, 6.214], [4.238, 3.925, 7.422], [2.112, 9.025, 15.003], [4.31, 6.599, 7.302], [0.515, 8.852, 10.139], [3.308, 7.849, 7.012], [2.697, 2.12, 12.452], [1.132, 7.734, 9.115], [10.067, 1.133, 9.748], [7.058, 3.302, 5.902], [9.525, 8.835, 10.855], [2.181, 9.112, 13.355], [5.545, 3.432, 5.285], [0.199, 7.421, 7.798], [10.148, 5.452, 19.929], [9.889, 7.175, 21.913], [6.627, 2.903, 16.774], [4.329, 3.656, 24.194], [0.448, 3.658, 25.668], [5.634, 1.913, 21.618], [6.64, 5.074, 17.592], [5.745, 5.41, 23.711], [3.215, 5.405, 23.906], [2.889, 0.154, 25.717], [1.868, 1.516, 19.813], [6.993, 1.905, 25.294], [0.939, 5.602, 21.602], [8.466, 5.406, 23.906], [6.994, 8.904, 25.295], [1.949, 7.235, 21.892], [4.596, 5.647, 17.198], [1.327, 4.689, 15.73], [8.139, 7.154, 25.718], [5.698, 3.658, 25.666], [5.742, 1.908, 23.709], [0.591, 1.81, 21.538], [1.744, 8.903, 25.296], [6.964, 0.355, 21.633], [4.485, 1.657, 20.014], [1.744, 5.404, 25.297], [4.331, 7.156, 24.196], [5.212, 6.67, 14.128], [1.771, 3.579, 21.33], [1.744, 1.905, 25.294], [0.448, 0.158, 25.668], [9.578, 3.071, 16.223], [9.581, 3.656, 24.194], [9.58, 7.157, 24.195], [0.447, 7.16, 25.67], [0.493, 1.909, 23.711], [7.37, 6.631, 18.501], [9.805, 0.135, 22.074], [8.766, 7.162, 19.868], [5.859, 5.25, 21.557], [3.216, 8.904, 23.906], [4.799, 9.257, 19.835], [8.719, 3.922, 20.484], [8.139, 0.154, 25.717], [9.946, 9.052, 19.936], [8.53, 0.012, 20.459], [4.58, 3.677, 22.079], [2.889, 7.152, 25.719], [3.215, 1.907, 23.905], [5.064, 7.114, 21.912], [8.466, 8.906, 23.906], [5.8, 8.983, 21.53], [2.89, 3.655, 25.72], [1.819, 0.104, 21.858], [9.58, 0.156, 24.193], [4.466, 0.078, 22.086], [3.237, 0.021, 20.381], [8.08, 3.783, 18.551], [4.329, 0.156, 24.194], [5.697, 0.16, 25.667], [0.495, 5.41, 23.712], [8.466, 1.907, 23.904], [5.697, 7.159, 25.67], [0.791, 8.818, 21.579], [0.494, 8.909, 23.71], [5.318, 4.188, 14.066], [2.049, 8.964, 19.764], [6.994, 5.404, 25.296], [5.744, 8.909, 23.712], [7.557, 0.584, 18.768], [4.972, 0.577, 16.695], [8.14, 3.654, 25.719], [8.426, 1.999, 17.501], [7.528, 8.614, 20.589], [6.192, 2.85, 12.068], [8.05, 1.981, 11.941], [0.777, 1.658, 15.867], [1.278, 3.606, 18.271], [7.627, 5.337, 15.947], [10.408, 5.578, 12.825], [9.758, 7.44, 17.964], [3.848, 2.929, 15.926], [10.189, 0.775, 17.351], [8.693, 9.833, 14.227], [3.27, 4.588, 14.896], [4.801, 9.126, 13.314], [6.992, 3.32, 21.271], [2.902, 3.36, 19.594], [8.969, 4.691, 14.47], [7.566, 5.593, 13.211], [7.74, 5.704, 20.996], [3.481, 0.834, 13.067], [3.842, 6.69, 18.864], [1.861, 6.832, 17.752], [9.921, 3.67, 22.094], [7.67, 0.41, 16.198], [6.347, 9.763, 17.348], [0.404, 5.255, 17.466], [9.902, 5.513, 10.94], [7.234, 0.438, 13.52], [5.65, 2.016, 15.24], [0.759, 8.78, 17.816], [6.21, 8.646, 15.523], [2.126, 10.458, 15.775], [8.118, 2.952, 13.828], [9.49, 1.918, 20.172], [5.215, 5.203, 19.634], [2.531, 5.53, 19.97], [10.145, 0.784, 14.381]]}, "structure_after_r2SCAN": {"cell_angstrom": [10.5, 10.5, 31.0], "elements": "O Si Si O O Si Si O O Si O O Si O O O O O Si O O O O O O O O O Si O O Si O O O Si Si O O O Si O O O Si O O Si O O Si Si Si O Si O O O O Si O O Si Si Si O Si Si O O O O O O Hf O Hf Hf O O O O Hf Hf O Hf O O O O O O Hf Hf O O Hf Hf O O Hf O O Hf Hf O O O O Hf Hf O O Hf O O Hf O O O O O Hf O O Hf O Hf O Hf O O O O Hf O O O Hf O O O O Hf O O Po Po O O O O O O Po Po O O Po Po O O O Po O O O Po Po Po O Po Po O O O O O O O", "tags": "011101000001011010001111010101010000000011110111101000111001010111011001112211222121221112221211221122122221111211211122121212111222221211221121111111111111111111111111111111111111", "positions_angstrom": [[0.079, 10.281, 7.632], [6.022, 5.164, 13.224], [5.509, 5.865, 10.167], [0.976, 3.482, 9.777], [1.404, 2.57, 7.429], [6.858, 3.487, 9.036], [5.028, 10.358, 6.997], [2.867, 2.865, 5.318], [10.083, 4.404, 7.652], [9.795, 4.608, 6.041], [2.537, 8.238, 8.401], [8.094, 2.999, 9.918], [1.362, 2.436, 5.807], [3.654, 7.931, 15.258], [5.674, 0.578, 10.93], [9.0, 10.304, 5.473], [5.453, 7.484, 9.786], [5.268, 10.115, 8.576], [1.043, 3.939, 8.228], [8.203, 4.44, 5.69], [8.644, 9.45, 9.594], [6.185, 8.501, 10.549], [1.571, 1.465, 11.494], [9.405, 9.632, 12.171], [4.459, 1.349, 6.693], [9.985, 2.924, 11.734], [0.972, 0.906, 5.417], [3.701, 9.447, 10.867], [0.024, 10.211, 5.995], [1.1, 6.35, 10.045], [4.045, 9.175, 6.464], [5.287, 2.169, 10.973], [6.815, 3.069, 7.473], [0.403, 8.743, 5.474], [2.076, 5.134, 7.834], [9.358, 0.05, 8.685], [3.682, 5.298, 8.056], [0.218, 3.483, 5.28], [10.279, 6.094, 5.591], [7.656, 1.917, 5.354], [3.541, 9.516, 12.49], [0.965, 7.895, 15.5], [5.537, 5.481, 11.712], [3.823, 2.609, 11.417], [0.621, 7.326, 6.214], [4.056, 5.413, 9.609], [2.48, 2.885, 13.691], [5.156, 9.749, 10.147], [8.983, 7.275, 11.016], [2.228, 7.192, 6.003], [5.069, 7.902, 14.444], [4.264, 2.882, 6.164], [7.805, 0.562, 6.218], [8.265, 0.832, 7.764], [0.415, 2.182, 10.629], [5.48, 2.774, 9.519], [6.66, 5.115, 9.293], [6.435, 10.212, 6.214], [4.238, 3.925, 7.422], [2.231, 8.657, 14.852], [4.31, 6.599, 7.302], [0.527, 8.82, 10.132], [3.308, 7.849, 7.012], [2.803, 1.919, 12.445], [1.14, 7.707, 9.11], [10.09, 1.099, 9.76], [7.058, 3.302, 5.902], [9.527, 8.783, 10.821], [2.256, 8.802, 13.211], [5.545, 3.432, 5.285], [0.199, 7.421, 7.798], [10.491, 4.832, 19.856], [10.357, 6.584, 21.8], [6.652, 2.408, 16.993], [4.839, 3.047, 24.06], [0.957, 3.05, 25.534], [6.085, 1.317, 21.482], [6.818, 4.521, 17.658], [6.254, 4.802, 23.577], [3.724, 4.797, 23.772], [3.399, -0.454, 25.583], [2.301, 0.903, 19.646], [7.502, 1.296, 25.16], [1.355, 4.958, 21.423], [8.976, 4.797, 23.772], [7.503, 8.295, 25.161], [2.412, 6.596, 21.63], [4.75, 5.036, 17.14], [1.46, 4.457, 15.601], [8.648, 6.545, 25.584], [6.208, 3.05, 25.532], [6.252, 1.3, 23.575], [1.08, 1.22, 21.405], [2.254, 8.294, 25.162], [7.434, -0.237, 21.54], [4.905, 1.125, 19.891], [2.253, 4.796, 25.163], [4.84, 6.547, 24.062], [5.342, 6.363, 14.094], [2.263, 2.972, 21.139], [2.253, 1.296, 25.16], [0.957, -0.45, 25.534], [9.937, 2.918, 16.41], [10.09, 3.047, 24.06], [10.089, 6.548, 24.061], [0.957, 6.551, 25.536], [1.002, 1.301, 23.577], [7.557, 6.211, 18.427], [10.302, -0.469, 21.934], [9.125, 6.553, 19.729], [6.238, 4.657, 21.39], [3.726, 8.296, 23.772], [5.33, 8.734, 19.692], [9.133, 3.306, 20.423], [8.649, -0.454, 25.583], [10.399, 8.426, 19.79], [8.985, -0.563, 20.338], [5.022, 3.064, 21.965], [3.398, 6.544, 25.585], [3.725, 1.298, 23.771], [5.486, 6.539, 21.8], [8.975, 8.297, 23.772], [6.28, 8.399, 21.433], [3.399, 3.046, 25.586], [2.308, -0.517, 21.712], [10.089, -0.452, 24.059], [4.93, -0.521, 21.939], [3.682, -0.532, 20.218], [8.409, 3.34, 18.518], [4.838, -0.452, 24.06], [6.207, -0.449, 25.533], [1.004, 4.801, 23.578], [8.975, 1.298, 23.77], [6.206, 6.55, 25.536], [1.255, 8.196, 21.426], [1.004, 8.3, 23.576], [5.404, 3.872, 14.003], [2.553, 8.39, 19.568], [7.504, 4.796, 25.162], [6.254, 8.3, 23.578], [8.035, 0.243, 18.821], [5.093, -0.171, 17.065], [8.649, 3.046, 25.585], [8.602, 1.489, 17.436], [8.007, 8.038, 20.532], [6.354, 2.772, 12.018], [8.173, 1.81, 11.921], [1.02, 1.223, 15.735], [1.677, 2.841, 17.966], [7.694, 4.863, 15.921], [10.403, 5.526, 12.798], [10.107, 6.782, 17.838], [3.958, 2.381, 16.057], [10.354, 0.335, 17.097], [8.704, 9.738, 14.25], [3.611, 4.111, 15.095], [4.866, 8.83, 13.133], [7.428, 2.746, 21.231], [3.307, 2.785, 19.345], [9.046, 4.521, 14.363], [7.645, 5.29, 13.139], [8.127, 5.129, 20.874], [3.505, 0.562, 13.0], [4.029, 6.25, 18.677], [2.324, 6.469, 17.542], [10.428, 3.11, 21.984], [7.806, 0.392, 15.917], [6.1, 8.508, 17.48], [0.554, 4.386, 17.383], [9.904, 5.5, 10.911], [7.274, 0.287, 13.394], [5.777, 1.112, 15.632], [1.036, 8.13, 17.672], [6.346, 8.477, 15.27], [2.298, 10.104, 15.612], [8.339, 2.672, 13.807], [9.998, 1.38, 20.123], [5.557, 4.561, 19.522], [2.707, 4.865, 19.596], [10.273, 0.56, 14.261]]}, "run_times": ["melt and quench of 2 cells with the learned potential PET-MAD, 64 runs (180 atoms): 2,282 to 5,614 s each on 4 vCPUs (AMD EPYC, Intel Xeon).", "r²SCAN relaxation, 125 runs (180 atoms): 620 to 2,383 s each on 16 vCPUs (AMD EPYC, Intel Xeon).", "HSE06 single point, 4 runs (180 atoms): 995 to 1,113 s each on 16 vCPUs (AMD EPYC)."]}